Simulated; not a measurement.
{"formula": "RbSmS2", "space_group": "R-3m", "property": "large polarons", "method": {"name": "r²SCAN+rVV10, by Fröhlich's model and Feynman's solution of it, from the band masses, the Born charges and the vibrations at Γ, with the response to a field in r²SCAN", "program": "our DFT code", "known_error": "In our tests on six simple semiconductors and halides, the electrons' coupling lay within 20% of the value that follows from measurements in five (listed by Devreese, arXiv:cond-mat/0004497) and was half of it in CuCl (whose measured phonon we took from memory), and holes, edges of d or f bands and compounds of Pb, Bi or Po weren't tested; none of those tests used our PAW files with 4f in the core."}, "notes": ["With 4f held in the core, the band edges are those of the other electrons, and the real crystal may have a 4f level between them.", "Masses are in electron masses, at the polar phonons' energy from each band edge, and α is the Fröhlich coupling. The model leaves out short-range forces, which can trap a carrier whatever its α.", "Here k is in the reciprocal vectors of the cell that is given.", "The remaining notes are on the crystal's structure and ground state.", "Sm is calculated as trivalent, with its 4f electrons held in the core, so their moment and levels are left out. Its PAW file is pslibrary's, regenerated with an added f projector that was set by agreement with VASP.", "Sm's empty 4f level may really lie below the conduction band, and narrow the gap.", "The gap in r²SCAN+rVV10 is usually too narrow, unless a real 4f level lies inside it."], "values": {"electron_frohlich_coupling": 2.04, "electron_polaron_binding_meV": 71, "electron_polaron_mass_m_e": 0.84, "hole_frohlich_coupling": 2.46, "hole_polaron_binding_meV": 86, "hole_polaron_mass_m_e": 1.4, "mean_longitudinal_polar_phonon_meV": 34}, "structure": {"cell": {"a": 4.132, "c": 22.868}, "sites": [["Rb", "3a", 0, 0, 0], ["Sm", "3b", 0, 0, 0.5], ["S", "6c", 0, 0, 0.2326]], "relaxed_in": "r²SCAN+rVV10", "starting_structure": "a measured one from the Crystallography Open Database"}, "ground_state": {"method": "r²SCAN+rVV10", "program": "our DFT code", "energy_above_hull_meV_per_atom": 0, "magnetic_order_without_4f_moments": "none"}, "notes_on_the_results": {"notes": ["ε∞ is 4.54 and ε₀ is 11.6, and 1/ε∞ − 1/ε₀, as a mean over directions, is 0.133. The longitudinal polar modes that screen most lie between 28 and 36 meV.", "Electrons, at the zone-boundary point k = (0, 0.5, 1): the conductivity mass is 0.53, and α uses ⟨√m⟩² = 0.59. Summed over the polar modes, α is 2.04, and with a mean phonon of 34 meV the length √(ħ/2mω) is 13.8 Å. The polaron is bound by 71.5 meV, and its mass is 0.84. With the band's anisotropy, the coupling is taken to add to the polaron's mass as α = 2.29 would in a round band. By direction and band, the masses run from about 0.33 to 1.6 or more, so one mass stands for them only roughly.", "Holes, at Γ: the conductivity mass is 0.80, and α uses ⟨√m⟩² = 0.85, over 2 bands. Summed over the polar modes, α is 2.46, and with a mean phonon of 34 meV the length √(ħ/2mω) is 11.5 Å. The polaron is bound by 86.0 meV, and its mass is 1.4. With the band's anisotropy, the coupling is taken to add to the polaron's mass as α = 2.82 would in a round band. The bands' mixing, which is left out, would make the polaron heavier. By direction and band, the masses run from about 0.28 to 2.7 or more, so one mass stands for them only roughly."]}, "run_times": {"this_property": ["Our DFT code, r²SCAN+rVV10 finite-difference Γ-point phonons with their ground state (4 atoms, 100 k-points): 3.4 min on 4 vCPUs (Intel Xeon 6975P-C).", "Our DFT code, r²SCAN DFPT permittivity and Born charges with their ground state (4 atoms, 100 k-points, 240-point k-mesh for the field's response in a reduced basis, 1,120-point k-mesh for the sum of the electric susceptibility): 2.1 min on 4 vCPUs (Intel Xeon 6975P-C).", "Our DFT code, r²SCAN+rVV10 single point with band energies, 2 runs (4 atoms, 100 k-points): 6 s (bands at 56 k-points) and 8 s (bands at 98 k-points) on 4 vCPUs (AMD EPYC).", "Together these used 23 vCPU-minutes."]}}